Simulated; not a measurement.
{"formula": "Sb3AsS6", "space_group": "Cmc2_1", "property": "Raman spectrum", "method": {"name": "harmonic modes at Γ, from force constants by displacements in r²SCAN+rVV10, and Born charges and Raman tensors by perturbation theory in r²SCAN, with Placzek's formula for a powder's areas at 532 nm and 300 K, off resonance", "program": "The DFT code, with our own scripts for the modes, their symmetries and their areas", "known_error": "In our tests on 40 insulators, half of 110 measured Raman lines were met within 1.4%, and nine in ten within 7%; the line of largest area was the one that is measured strongest in 8 of 10 crystals (whose spectra we took from memory), and no efficiency was set against a measured one."}, "notes": ["Strongest means of largest area. Widths aren't calculated, and a narrow line may stand taller.", "A mode whose frequency is imaginary or zero has no Raman strength.", "Only a few kinds of bond are examined in naming a mode's motion, so it may also stretch others.", "Polar modes are given at their transverse frequencies, with only the Raman area that is scattered within about 15 cm⁻¹ of those. Their longitudinal and oblique waves scatter at other frequencies, and are left out of the lines, the total and the shares.", "A negative frequency is an imaginary one.", "Stability away from Γ wasn't calculated.", "The values leave out spin–orbit coupling.", "The remaining notes are on the crystal's structure and ground state.", "The gap in r²SCAN+rVV10 is typically 20 to 30% too narrow, by our tests."], "caution": "Some of these results are doubtful; see the notes after them.", "structure": {"cell": {"a": 10.45, "b": 15.54, "c": 6.658}, "sites": [["Sb", "4a", 0, 0.1093, 0], ["Sb", "8b", 0.1907, 0.3799, 0.103], ["As", "4a", 0, 0.3273, 0.529], ["S", "4a", 0, 0.2544, 0.8337], ["S", "4a", 0, 0.4619, 0.2236], ["S", "8b", 0.1625, 0.2635, 0.3622], ["S", "8b", 0.17, 0.029, 0.8213]], "relaxed_in": "r²SCAN+rVV10", "starting_structure": "a calculated one from the Alexandria database"}, "values": {"lines_allowed_by_symmetry": 57, "strongest_line_cm-1": 54, "strongest_line_percent_of_area": 14, "strongest_line_efficiency_1e-9_per_cm_per_sr": 7200, "total_efficiency_1e-9_per_cm_per_sr": 50000, "lines": [{"frequency_cm-1": -16, "symmetry": "B1", "area_percent_of_strongest": null, "kinetic_energy_and_motion": "S 49%, Sb 44%"}, {"frequency_cm-1": 9, "symmetry": "A2", "area_percent_of_strongest": null, "kinetic_energy_and_motion": "S 68%, Sb 28%"}, {"frequency_cm-1": 40, "symmetry": "A2", "area_percent_of_strongest": null, "kinetic_energy_and_motion": "Sb 72%, S 25%"}, {"frequency_cm-1": 40, "symmetry": "B1", "area_percent_of_strongest": null, "kinetic_energy_and_motion": "S 74%, As 20%"}, {"frequency_cm-1": 42, "symmetry": "A1", "area_percent_of_strongest": null, "kinetic_energy_and_motion": "Sb 47%, S 39%"}, {"frequency_cm-1": 44, "symmetry": "B2", "area_percent_of_strongest": null, "kinetic_energy_and_motion": "Sb 38%, S 32%, As 30%"}, {"frequency_cm-1": 54, "symmetry": "B2", "area_percent_of_strongest": 100, "kinetic_energy_and_motion": "Sb 71%, S 20%"}, {"frequency_cm-1": 57, "symmetry": "B1", "area_percent_of_strongest": 7, "kinetic_energy_and_motion": "Sb 80%, S 20%"}, {"frequency_cm-1": 57, "symmetry": "A2", "area_percent_of_strongest": 4, "kinetic_energy_and_motion": "Sb 50%, As 27%, S 23%"}, {"frequency_cm-1": 62, "symmetry": "A1", "area_percent_of_strongest": 5, "kinetic_energy_and_motion": "As 39%, Sb 31%, S 30%"}, {"frequency_cm-1": 74, "symmetry": "A2", "area_percent_of_strongest": "<1", "kinetic_energy_and_motion": "S 57%, Sb 42%"}, {"frequency_cm-1": 75, "symmetry": "B2", "area_percent_of_strongest": 14, "kinetic_energy_and_motion": "Sb 80%, S 15%"}, {"frequency_cm-1": 77, "symmetry": "A1", "area_percent_of_strongest": 25, "kinetic_energy_and_motion": "Sb 74%, S 25%"}, {"frequency_cm-1": 87, "symmetry": "A2", "area_percent_of_strongest": 8, "kinetic_energy_and_motion": "Sb 79%, S 16%"}, {"frequency_cm-1": 87, "symmetry": "B1", "area_percent_of_strongest": 3, "kinetic_energy_and_motion": "S 53%, Sb 37%"}, {"frequency_cm-1": 93, "symmetry": "B2", "area_percent_of_strongest": 9, "kinetic_energy_and_motion": "Sb 38%, As 34%, S 29%"}, {"frequency_cm-1": 97, "symmetry": "A1", "area_percent_of_strongest": 84, "kinetic_energy_and_motion": "Sb 68%, S 31%"}, {"frequency_cm-1": 102, "symmetry": "A1", "area_percent_of_strongest": 69, "kinetic_energy_and_motion": "Sb 78%, S 18%"}, {"frequency_cm-1": 104, "symmetry": "A2", "area_percent_of_strongest": 14, "kinetic_energy_and_motion": "S 52%, As 24%, Sb 24%"}, {"frequency_cm-1": 113, "symmetry": "B2", "area_percent_of_strongest": 67, "kinetic_energy_and_motion": "Sb 71%, S 28%"}, {"frequency_cm-1": 115, "symmetry": "B1", "area_percent_of_strongest": 11, "kinetic_energy_and_motion": "S 50%, Sb 49%"}, {"frequency_cm-1": 122, "symmetry": "A2", "area_percent_of_strongest": "<1", "kinetic_energy_and_motion": "S 61%, Sb 35%"}, {"frequency_cm-1": 125, "symmetry": "B1", "area_percent_of_strongest": 3, "kinetic_energy_and_motion": "Sb 55%, S 32%"}, {"frequency_cm-1": 125, "symmetry": "A1", "area_percent_of_strongest": 5, "kinetic_energy_and_motion": "S 72%, Sb 23%"}, {"frequency_cm-1": 128, "symmetry": "B2", "area_percent_of_strongest": 17, "kinetic_energy_and_motion": "S 76%, Sb 18%"}, {"frequency_cm-1": 135, "symmetry": "A1", "area_percent_of_strongest": 17, "kinetic_energy_and_motion": "S 82%"}, {"frequency_cm-1": 144, "symmetry": "B1", "area_percent_of_strongest": 2, "kinetic_energy_and_motion": "S 82%"}, {"frequency_cm-1": 146, "symmetry": "A2", "area_percent_of_strongest": "<1", "kinetic_energy_and_motion": "S 82%, Sb 17%"}, {"frequency_cm-1": 159, "symmetry": "B2", "area_percent_of_strongest": 2, "kinetic_energy_and_motion": "S 90%"}, {"frequency_cm-1": 164, "symmetry": "A1", "area_percent_of_strongest": 2, "kinetic_energy_and_motion": "As 39%, Sb 34%, S 27%"}, {"frequency_cm-1": 168, "symmetry": "B2", "area_percent_of_strongest": "<1", "kinetic_energy_and_motion": "S 53%, Sb 27%, As 20%"}, {"frequency_cm-1": 180, "symmetry": "A1", "area_percent_of_strongest": 2, "kinetic_energy_and_motion": "S 79%"}, {"frequency_cm-1": 186, "symmetry": "B2", "area_percent_of_strongest": 5, "kinetic_energy_and_motion": "S 59%, Sb 21%, As 20%"}, {"frequency_cm-1": 203, "symmetry": "A1", "area_percent_of_strongest": 32, "kinetic_energy_and_motion": "S 68%, As 23%"}, {"frequency_cm-1": 203, "symmetry": "B2", "area_percent_of_strongest": 8, "kinetic_energy_and_motion": "S 64%, As 24%"}, {"frequency_cm-1": 232, "symmetry": "A2", "area_percent_of_strongest": "<1", "kinetic_energy_and_motion": "S 81%, Sb 19%"}, {"frequency_cm-1": 237, "symmetry": "B1", "area_percent_of_strongest": 4, "kinetic_energy_and_motion": "S 85%"}, {"frequency_cm-1": 248, "symmetry": "B2", "area_percent_of_strongest": 3, "kinetic_energy_and_motion": "S 79%, Sb 20%"}, {"frequency_cm-1": 259, "symmetry": "B1", "area_percent_of_strongest": 3, "kinetic_energy_and_motion": "S 86%"}, {"frequency_cm-1": 260, "symmetry": "B1", "area_percent_of_strongest": "<1", "kinetic_energy_and_motion": "S 80%, Sb 20%"}, {"frequency_cm-1": 261, "symmetry": "A1", "area_percent_of_strongest": 9, "kinetic_energy_and_motion": "S 82%, Sb 17%"}, {"frequency_cm-1": 269, "symmetry": "A2", "area_percent_of_strongest": "<1", "kinetic_energy_and_motion": "S 88%"}, {"frequency_cm-1": 273, "symmetry": "A1", "area_percent_of_strongest": 19, "kinetic_energy_and_motion": "S 86%"}, {"frequency_cm-1": 274, "symmetry": "A2", "area_percent_of_strongest": "<1", "kinetic_energy_and_motion": "S 87%"}, {"frequency_cm-1": 283, "symmetry": "B2", "area_percent_of_strongest": 26, "kinetic_energy_and_motion": "S 81%, Sb 16%"}, {"frequency_cm-1": 297, "symmetry": "B2", "area_percent_of_strongest": 9, "kinetic_energy_and_motion": "S 90%; stretches As–S"}, {"frequency_cm-1": 300, "symmetry": "A1", "area_percent_of_strongest": 55, "kinetic_energy_and_motion": "S 89%"}, {"frequency_cm-1": 301, "symmetry": "A1", "area_percent_of_strongest": 32, "kinetic_energy_and_motion": "S 76%, Sb 22%"}, {"frequency_cm-1": 307, "symmetry": "B2", "area_percent_of_strongest": 3, "kinetic_energy_and_motion": "S 86%"}, {"frequency_cm-1": 318, "symmetry": "A2", "area_percent_of_strongest": 3, "kinetic_energy_and_motion": "S 90%"}, {"frequency_cm-1": 323, "symmetry": "B1", "area_percent_of_strongest": "<1", "kinetic_energy_and_motion": "S 87%"}, {"frequency_cm-1": 337, "symmetry": "A1", "area_percent_of_strongest": 2, "kinetic_energy_and_motion": "S 89%"}, {"frequency_cm-1": 340, "symmetry": "B1", "area_percent_of_strongest": 3, "kinetic_energy_and_motion": "S 73%, As 25%; stretches As–S"}, {"frequency_cm-1": 345, "symmetry": "B2", "area_percent_of_strongest": "<1", "kinetic_energy_and_motion": "S 90%"}, {"frequency_cm-1": 351, "symmetry": "A2", "area_percent_of_strongest": 2, "kinetic_energy_and_motion": "S 72%, As 25%; stretches As–S"}, {"frequency_cm-1": 371, "symmetry": "B2", "area_percent_of_strongest": "<1", "kinetic_energy_and_motion": "S 77%, As 23%; stretches As–S"}, {"frequency_cm-1": 373, "symmetry": "A1", "area_percent_of_strongest": 5, "kinetic_energy_and_motion": "S 77%, As 22%; stretches As–S"}], "optical_modes_by_where_symmetry_allows_them": {"Raman": "13A2", "Raman and infrared": "16A1 + 12B1 + 16B2"}, "mean_electronic_permittivity": 8.3}, "ground_state": {"method": "r²SCAN+rVV10", "program": "dft", "energy_above_hull_meV_per_atom": 102, "magnetic_order": "none"}, "notes_on_the_results": {"notes": ["Its lines under 50 cm⁻¹ aren't counted among the strongest, in the shares or in the efficiencies. They lie close to the laser's own line, and their areas go nearly as the inverse square of an unsure frequency. As calculated, and in percent of the strongest line above 50 cm⁻¹, those areas are 102 at 9, 2 at 40, 22 at 40, 10 at 42 and 14 at 44 cm⁻¹.", "The line at 97 cm⁻¹ is 84% as strong as the strongest, so a small error could make them change places.", "In the vibration at 54 cm⁻¹, with the largest move of an atom taken as 0.1 Å, the first-order changes of length include −0.03 to +0.03 Å for As–S (2.26 to 2.32 Å long, and changing most at 2.32) and −0.02 to +0.02 Å for Sb–S (2.48 to 2.52 Å long, and changing most at 2.51).", "For the three strongest lines above 50 cm⁻¹, the sites with at least 15% of the kinetic energy are: Sb2 (43%) and Sb1 (29%) in the B2 line at 54 cm⁻¹; Sb2 (40%) and Sb1 (29%) in the A1 line at 97 cm⁻¹; Sb2 (50%) and Sb1 (28%) in the A1 line at 102 cm⁻¹. An element's sites are numbered in the structure's order.", "With a least direct gap of only 1.66 eV in r²SCAN+rVV10, the Raman strengths are rough, and in our test a gap of 1.2 eV gave ZnO the wrong strongest line. They grow fast as a gap narrows, so any error in the gap shows in them, and a laser of 2.33 eV that is near the real gap, or above it, gives other strengths, by resonance.", "The lowest frequency is too near zero to tell whether the crystal would distort, since for such a vibration a real one under 20 cm⁻¹ can't be told from an imaginary one.", "The remaining notes are on the crystal's structure and ground state.", "The crystal's relaxation moved far from the starting structure.", "Another structure of this formula, one from the Materials Project in space group Pmc2_1, whose strongest bonds, judged by their lengths, form chains, lies 82 meV per atom below the crystal."]}, "run_times": {"this_property": ["r²SCAN+rVV10 finite-difference Γ-point phonons with their ground state (20 atoms, 32 k-points): 6.4 min on 16 vCPUs (Intel Xeon).", "r²SCAN DFPT permittivity and Born charges with their ground state (20 atoms, 32 k-points, further k-points of its own for the field's response): 40 s on 16 vCPUs (Intel Xeon).", "r²SCAN DFPT Raman tensors and χ⁽²⁾ with their ground state (20 atoms, 36 k-points, further k-points of its own for the field's response): 11 min on 16 vCPUs (Intel Xeon).", "Together these used 4.9 vCPU-hours."]}}